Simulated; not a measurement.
{"formula": "BaMgF4", "space_group": "Cmc2_1", "property": "the elastic constants, and the bulk, shear and Young's moduli", "method": {"name": "small strains, starting from the crystal as relaxed in SCAN", "program": "VASP 6.6.1", "run_in": "SCAN", "as_run": ["VASP strained the relaxed crystal, in SCAN."], "in_general": "The cell is strained slightly along each independent direction, its atoms are relaxed, and the elastic constants are read from the stresses, in the ground state's own method and magnetic order. The moduli are Hill's means for a dense polycrystal at 0 K. They say how a perfect crystal gives at first, and nothing of when it yields or breaks. Our DFT code, VASP or ABINIT gives the forces and stresses, and our own scripts fit the constants to them. Outside our DFT code they also relax the atoms, and they correct VASP's stress for its cutoff."}, "notes": ["VASP strained the relaxed crystal, in SCAN."], "caution": "Some of these results are doubtful; see the notes after them.", "values": {"bulk_modulus_in_GPa": null, "shear_modulus_in_GPa": null, "Young's_modulus_in_GPa": null}, "structure": {"cell": {"a": 4.109, "b": 14.382, "c": 5.795}, "sites": [["Ba", "4a", 0, 0.1471, 0], ["Mg", "4a", 0, 0.4138, 0.0348], ["F", "4a", 0, 0.0787, 0.5426], ["F", "4a", 0, 0.3042, 0.2331], ["F", "4a", 0, 0.332, 0.7719], ["F", "4a", 0, 0.4763, 0.3418]], "relaxed_in": "SCAN", "starting_structure": "a measured one from the Crystallography Open Database"}, "notes_on_the_results": {"notes": ["Stiffness: no reliable result. Two cells with opposite strains lie on average 0.20 meV per atom lower than they would if their stress were linear in the strain, so the stresses give no reliable elastic constants. That happens where the atoms are about to shift off their places, and any strain of that kind tips them.", "A linear fit to the stresses all the same gives, in GPa, C₁₁ = 155, C₁₂ = 35.6, C₁₃ = 68.4, C₂₂ = 84.5, C₂₃ = 26.0, C₃₃ = 103, C₄₄ = 25.8, C₅₅ = 57.6, C₆₆ = 33.4 (atoms relaxed under strains of about 1%, x along a and y in the plane of a and b). Hill's mean of those gives a bulk modulus of 62.7 GPa and a shear modulus of 35.6 GPa. These numbers may be far off, and don't count as results."]}, "run_times": {"this_calculation": ["The learned potential PET-OMat, finite-difference Hessian to precondition DFT's relaxation, 7 runs (12 atoms): 10 to 15 s each on 4 vCPUs (AMD EPYC), summing to 92 s.", "VASP, SCAN relaxation in a fixed cell for the elastic constants, 7 runs (12 atoms, 135 k-points): from 2.0 min (2 steps) to 8.4 min (6 steps) on 16 vCPUs, summing to 37 min.", "Together these used 9.8 vCPU-hours."]}}